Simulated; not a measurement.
{"formula": "YSeF", "space_group": "P2_1/m", "property": "point defect", "of": {"defect": "interstitial Se"}, "method": {"name": "HSE06 supercell at one k-point, with the atoms held where r²SCAN left them after a search in PBEsol, and corrected for its size", "program": "VASP 6.6.1, with our DFT code for the band gap and the permittivities, and pydefect 0.10.1 for the correction"}, "notes": ["Charges from +2 to −2 were calculated, in a supercell of 72 atoms whose images lie 10.0 Å apart. There, at one mean-value k-point, away from Γ, VASP relaxed 22 defect structures with PBEsol, and then, with r²SCAN, the best at each charge that the defect held. A relaxation stops, often at its first step in the second functional, once it is predicted to gain under 4 meV more in the first or 8 meV in the second, and that gain is counted. One that runs out of steps may have up to 50 meV left. The size correction (after Kumagai and Oba) uses a static permittivity of 12.8 to 13.7 by axis.", "Only its likeliest places were calculated, so a lower one may have been missed. Only the nearest neighbours are listed, so longer bonds may be left out.", "The remaining notes are on the crystal's structure and ground state.", "The gap in r²SCAN is typically 20 to 30% too narrow, by our tests."], "caution": "Some of these results are doubtful; see the notes after them.", "values": {"host_band_gap_eV": 3.05, "stable_charges": null, "transition_levels": [{"charges": "+2/0", "above_valence_band_eV": null, "below_conduction_band_eV": null}, {"charges": "0/-2", "above_valence_band_eV": 2.08, "below_conduction_band_eV": 0.98}]}, "structure": {"cell": {"a": 9.982, "b": 4.086, "c": 13.033, "beta": 104.73}, "sites": [["Y", "2e", 0.0389, 0.25, 0.3799], ["Y", "2e", 0.377, 0.25, 0.8864], ["Y", "2e", 0.5443, 0.25, 0.3726], ["Y", "2e", 0.8831, 0.25, 0.8609], ["Se", "2e", 0.1602, 0.25, 0.9885], ["Se", "2e", 0.3289, 0.25, 0.4819], ["Se", "2e", 0.5868, 0.25, 0.7708], ["Se", "2e", 0.7579, 0.25, 0.2642], ["F", "2e", 0.0859, 0.25, 0.2062], ["F", "2e", 0.5503, 0.25, 0.0444], ["F", "2e", 0.9128, 0.25, 0.6935], ["F", "2e", 1.0189, 0.25, 0.5501]], "relaxed_in": "r²SCAN", "starting_structure": "a calculated one from the Materials Project"}, "ground_state": {"method": "r²SCAN", "program": "our DFT code", "energy_above_hull_meV_per_atom": 12, "magnetic_order": "none"}, "notes_on_the_results": {"notes": ["VASP then ran HSE06 on five of the defect's structures and on the perfect cell, with the atoms held. Those are the states that were stable in r²SCAN or might become so, and the hybrid hasn't tested any other charge. The valence-band top is the perfect cell's highest level, moved by r²SCAN's step from its k-point to the true top, and the gap of 3.1 eV is HSE06's by our DFT code.", "As the Fermi level rises through the gap, the defect's charge seems to go from +2 to 0, then −2. (+2/0) isn't settled: at a charge of +1, its electron might trap itself in so polar a crystal, and no distortion that would trap it was calculated. Whatever that state's energy, the charges +2 and 0 cross 0.12 eV above the valence-band top and 2.93 eV below the conduction-band bottom. The charge of 0 may not be stable at all, since the state at a charge of +1 may lie lower. (0/−2) lies 2.08 eV above the valence-band top and 0.98 eV below the conduction-band bottom. It takes more than one electron at once (negative U), and there the charge −1 lies 0.67 eV higher.", "Counting from the valence-band top, the study from r²SCAN's energies, in the same gap, has (+2/0) unsettled at 0.14 eV; (0/−2) at 1.96 eV.", "At a charge of −2, it has 5 Y at 2.73 to 3.02 Å, 4 F at 3.00 to 3.17 Å and 3 Se at 3.06 to 3.12 Å, and one F atom has moved 1.5 Å away from it. At a charge of 0, it has 1 Se at 2.39 Å and 2 Y at 2.80 to 2.89 Å, and one Se atom has moved 1.3 Å away from it. At a charge of +2, it has 3 Se at 2.45 to 2.69 Å and 1 Y at 2.71 Å.", "At a charge of +2 and 0 at least one starting structure didn't settle, or rearranged the whole cell, and is left out.", "HSE06 often makes so wide a gap too narrow, by a few tenths of an eV or, in the widest, by over 2 eV, so levels may lie further from one edge or both than is given, and one just inside the true gap may be missed."], "on_the_method": {"known_error": "This sort of defect wasn't checked systematically, but donors' levels deeper than 0.1 eV were 0.3 eV from measured ones on average, and anion vacancies' 0.5 eV."}}, "run_times": {"this_property": ["Our DFT code, r²SCAN single point (24 atoms, 18 k-points): 19 s on 4 vCPUs (AMD EPYC).", "Our DFT code, HSE06 single point with band energies (24 atoms, 18 k-points, bands at 2 k-points): 4.5 min on 16 vCPUs (AMD EPYC).", "Our DFT code, r²SCAN single point with band energies (24 atoms, 36 k-points, bands at 4 k-points): 11 s on 16 vCPUs (AMD EPYC).", "Our DFT code, r²SCAN DFPT Γ-point phonons, permittivity and Born charges with their ground state (24 atoms, 36 k-points, further k-points of its own for the field's response): 3.0 min on 16 vCPUs (AMD EPYC).", "pydefect, finite-size charge corrections, 30 runs: 2 to 3 s each on 4 vCPUs, summing to 68 s.", "Its runs, timed or not, include those on the perfect crystal, and the semilocal search for the defect's structures."]}}